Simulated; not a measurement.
{"formula": "FeIr4", "space_group": "I4/m", "property": "surface energy and work function", "of": {"face": "(1 0 1)", "terminations": ["Fe, with Ir at 0.65 Å beneath it as cut", "Ir, with Ir at 0.63 Å, Ir at 1.30 Å and Ir at 1.93 Å beneath it as cut"]}, "method": {"name": "r²SCAN on a slab", "program": "dft", "known_error": "In our r²SCAN tests on four faces of Fe and Ni, work functions were 0.25 to 1.0 eV too low, and Fe's mean surface energy matched measurement; other magnets' are untested."}, "notes": ["The slab was started in the crystal's magnetic order, and no other was tried at the face.", "The surface stress is rough: in our test on one face of a metal, it went from 0.8 to 1.9 N/m with the mesh and the thickness.", "The moments are sizes, for each element's outermost atoms, however deep those lie. Each is within a sphere whose radius is about 0.4 of its atom's shortest bond, so a change in that bond at the face changes the value by that alone.", "The cut breaks 32.6 Ir–Ir (2.68 to 2.72 Å) and 28.0 Fe–Ir (2.67 to 2.71 Å) bonds per nm², for the two new faces together.", "The slab's two sides differ, so its energy and stress are their means, and any pair of numbers is in the order of the terminations.", "The slab is bare and stoichiometric. A learned potential (PET-OMat) chose its cut and starting positions, from which r²SCAN relaxed it, with its middle held. A reconstruction may have been missed, and no other thickness was tried.", "The values leave out spin–orbit coupling.", "The remaining notes are on the crystal's structure and ground state.", "r²SCAN puts the magnetic metals Cr, Fe and Co too low in energy beside many of their compounds, so one that has been made can seem unstable, most of all where that element is among its competing phases.", "r²SCAN can give a metal moments that are too large, or that the real one lacks, and can choose the wrong order."], "structure": {"cell": {"a": 6.015, "c": 3.831}, "sites": [["Fe", "2a", 0, 0, 0], ["Ir", "8h", 0.1999, 0.3973, 0]], "relaxed_in": "r²SCAN", "starting_structure": "a calculated one from the Alexandria database", "slab": {"atoms": 40, "thickness_A": 12.9, "surface_cell": {"a": 4.66, "b": 9.34, "gamma": 80.4}}}, "values": {"mean_surface_energy_J_per_m2": 2.87, "work_function_eV": [4.42, 5.23], "mean_tensile_surface_stress_averaged_over_directions_N_per_m": 1.6, "outer_atoms_move_out_from_slab_middle_A": [{"Fe": -0.19}, {"Ir": -0.24}], "moment_within_spheres_of_topmost_atoms_μB": [{"Fe": 3.35}, {"Fe": 3.2}], "their_moment_within_spheres_in_the_crystal_μB": [{"Fe": 3.19}, {"Fe": 3.19}]}, "ground_state": {"method": "r²SCAN", "program": "dft", "energy_above_hull_meV_per_atom": 19, "magnetic_order": "antiferromagnetic"}, "notes_on_the_results": {"notes": ["Another cut of this face gives 2.88 J/m²."]}, "run_times": {"this_property": ["The learned potential PET-OMat, first guess at the structure, which DFT may not use (10 atoms): 7 s on 4 vCPUs (Intel Xeon).", "The learned potential PET-OMat, screening and relaxations of candidate slabs, 3 runs (at most 96 atoms): from 25 s (1 face) to 86 s (15 faces) on 16 vCPUs (AMD EPYC), summing to 3.0 min.", "r²SCAN relaxation in a fixed cell, 5 runs (spin-polarised, cell with vacuum): from 53 s (20 atoms, 100 k-points, 6 steps) to 5.5 min (80 atoms, 16 k-points, 6 steps) on 16 vCPUs, summing to 13 min.", "r²SCAN single point, 10 runs (spin-polarised): from 28 s (10 atoms, 1,440 k-points) to 7.3 min (80 atoms, 36 k-points, cell with vacuum) on 16 vCPUs, summing to 23 min.", "Together these used 11 vCPU-hours.", "These runs were for 5 cuts of its faces together."]}}